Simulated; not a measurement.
{"formula": "LuZn12", "space_group": "I4/mmm", "property": "Bader charges", "method": {"name": "r²SCAN, with Bader's analysis of the density", "program": "our DFT code", "known_error": "In our tests on over 100 crystals, our DFT code's and VASP's mean charges of an element differed by 0.01 e in the median, and by about 0.3 e at most, in perchlorates, where our DFT code's match a calculation with all the electrons."}, "notes": ["Sites are numbered by element in the order of the structure's list, and are given only where an element's atoms differ by 0.05 e or more.", "A Bader charge is not an oxidation state: in a salt it's usually smaller, and in an alloy it also counts how the atoms share the space.", "Our own script averages the atoms' charges, and gives any maximum of the density on a bond between two like atoms of a non-metal or metalloid to those atoms.", "Electrons between the atoms, as in an electride, count as an atom's unless the density has a maximum there."], "values": {"mean_charges_e": {"Lu": 1.58, "Zn": -0.13}, "charges_of_unlike_sites_e": {"Zn1": -0.14, "Zn2": -0.07, "Zn3": -0.18}, "mean_basin_volumes_Å3": {"Lu": 15.8, "Zn": 14.8}}, "structure": {"cell": {"a": 8.699, "c": 5.114}, "sites": [["Lu", "2a", 0, 0, 0], ["Zn", "8f", 0.25, 0.25, 0.25], ["Zn", "8i", 0.3535, 0, 0], ["Zn", "8j", 0.284, 0.5, 0]], "relaxed_in": "r²SCAN", "starting_structure": "a calculated one from the Materials Project"}, "ground_state": {"method": "r²SCAN", "program": "our DFT code", "energy_above_hull_meV_per_atom": 2, "magnetic_order": "none"}, "run_times": {"this_property": ["Our DFT code, r²SCAN single point with Bader charges (13 atoms, 500 k-points): 43 s on 4 vCPUs (AMD EPYC)."]}}